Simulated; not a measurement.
{"formula": "UNiAl", "space_group": "P-62m", "property": "Bader charges", "method": {"name": "r²SCAN, with Bader's analysis of the density", "program": "our DFT code", "known_error": "In our tests on over 100 crystals, our DFT code's and VASP's mean charges of an element differed by 0.01 e in the median, and by about 0.3 e at most, in perchlorates, where our DFT code's match a calculation with all the electrons."}, "notes": ["Sites are numbered by element in the order of the structure's list, and are given only where an element's atoms differ by 0.05 e or more.", "A Bader charge is not an oxidation state: in a salt it's usually smaller, and in an alloy it also counts how the atoms share the space.", "Our own script averages the atoms' charges, and gives any maximum of the density on a bond between two like atoms of a non-metal or metalloid to those atoms.", "Electrons between the atoms, as in an electride, count as an atom's unless the density has a maximum there.", "The values leave out spin–orbit coupling.", "The remaining notes are on the crystal's structure and ground state.", "A partly filled 5f shell has several states in r²SCAN, and a calculation can end in one that is up to 0.1 eV per atom above the lowest, with another gap and another ranking of the magnetic orders. In our tests, r²SCAN's volumes for metals with moments on uranium ran from 4% too small to 7% too large.", "DFT can miss strong correlation in the 5f bands of uranium, so the real states at the Fermi level may be quite different.", "r²SCAN can give a metal moments that are too large, or that the real one lacks, and can choose the wrong order."], "caution": "The crystal's structure or ground state is in some doubt; see the notes after the results.", "structure": {"cell": {"a": 6.767, "c": 3.985}, "sites": [["U", "3f", 0.4289, 0, 0], ["Ni", "1a", 0, 0, 0], ["Ni", "2d", "1/3", "2/3", 0.5], ["Al", "3g", 0.7688, 0, 0.5]], "relaxed_in": "r²SCAN", "starting_structure": "a calculated one from the Materials Project"}, "values": {"mean_charges_e": {"U": 1.11, "Ni": -1.87, "Al": 0.76}, "charges_of_unlike_sites_e": {"Ni1": -2.62, "Ni2": -1.49}, "mean_basin_volumes_Å3": {"U": 21.2, "Ni": 19.7, "Al": 11.9}}, "ground_state": {"method": "r²SCAN", "program": "our DFT code", "energy_above_hull_meV_per_atom": 77, "magnetic_order": "antiferromagnetic"}, "notes_on_the_results": {"notes": ["The remaining notes are on the crystal's structure and ground state.", "The ground state's moments on uranium are the spins alone, without the orbital moments that spin–orbit coupling brings. The real moments on uranium, and their order, may be quite different, and in many such metals they vanish.", "In its magnetic order, a distortion strains the crystal by up to 0.2% and shifts atoms by up to 0.01 Å, which is averaged out in the structure that is given.", "Spin–orbit coupling takes the ground state's density of states at the Fermi level from 0.52 to 0.71 per eV per atom. So large a change may come from a sharp peak, and is then unreliable."]}, "run_times": {"this_property": ["Our DFT code, r²SCAN single point with Bader charges (18 atoms, 512 k-points, spin-polarised): 6.7 min on 16 vCPUs (AMD EPYC)."]}}